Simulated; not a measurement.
{"formula": "Mg8Ag6In", "space_group": "R-3", "property": "plasma frequency and Fermi velocity", "method": {"name": "r²SCAN", "program": "The DFT code and BoltzTraP2 26.3.1", "known_error": "In our tests on 28 metals, its plasma frequencies missed the measured ones by 13% in the median and were mostly too high, most of all in the magnets Fe and FeSn, at 1.7 and 2.6 times the measured."}, "notes": ["BoltzTraP2 interpolated the bands from 2613 irreducible k-points. The sums over the Fermi surface are at 300 K, without spin–orbit coupling. The plasma frequency is Drude's, unscreened. All electrons are taken to have one mean free path λ, which isn't calculated. Correlations that make electrons heavier are left out."], "structure": {"cell": {"a": 8.009, "c": 16.958}, "sites": [["Mg", "6c", 0, 0, 0.3326], ["Mg", "18f", 0.0003, 0.335, 0.7837], ["Ag", "18f", 0.0007, 0.3386, 0.9499], ["In", "3a", 0, 0, 0]], "relaxed_in": "r²SCAN", "starting_structure": "a calculated one from the Alexandria database"}, "values": {"plasma_frequency_eV": 5.39, "rms_fermi_velocity_1e5_m_per_s": 7.73, "resistivity_times_mean_free_path_1e-16_ohm_m2": 14.1, "lowest_plasma_frequency_eV": 5.38, "highest_plasma_frequency_eV": 5.42, "resistivity_times_mean_free_path_along_best_axis_1e-16_ohm_m2": 13.4, "resistivity_times_mean_free_path_along_worst_axis_1e-16_ohm_m2": 14.5}, "ground_state": {"method": "r²SCAN", "program": "dft", "energy_above_hull_meV_per_atom": 80, "magnetic_order": "none"}, "notes_on_the_results": {"notes": ["The plasma frequency is 5.38 eV in the ab plane and 5.42 along c, with a root mean square of 5.39. On their own k-mesh, these sums have 0.39 states per eV and atom at the Fermi level.", "The resistivity times λ is 14.5 × 10⁻¹⁶ Ω m² in the ab plane and 13.4 along c, with a harmonic mean of 14.1."]}, "run_times": {"this_property": ["r²SCAN single point with band energies, 11 runs (15 atoms, 162 k-points): from 15 s (bands at 112 k-points) to 77 s (bands at 871 k-points) on 16 vCPUs (Intel Xeon), summing to 7.1 min.", "BoltzTraP2, band interpolation and Boltzmann transport, 5 runs (15 atoms, 6 bands): from 5 s (56 irreducible k-points) to 37 s (2,613 irreducible k-points) on 4 vCPUs (AMD EPYC), summing to 63 s.", "Together these used 2.0 vCPU-hours."]}}